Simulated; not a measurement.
{"formula": "K5TlF6", "space_group": "C2/m", "property": "orbital make-up of the electronic states", "method": {"name": "r²SCAN, with Löwdin's projections of the states", "program": "our DFT code", "known_error": "In our tests on 61 crystals, our DFT code and VASP agreed within 0.05 eV on a centre and 1 point on a share nine times in ten, but another choice of orbitals often changes a share by 10 to 60% of itself, and typically moves a centre by 0.1 eV, or by 0.3 for an early metal's d and 0.7 for a metal's p."}, "notes": ["Our DFT code projects the states on free atoms' orbitals, made orthogonal by Löwdin's method, and our own script averages over energy, so counts and shares are approximate.", "A shell's centre is the mean energy of the middle 80% of its filled states, over all its element's atoms, and its marks are the means around their 10% and 90% points. Its count includes its share of the bonds, so a formally empty shell has one too.", "What a shell has below the lowest energy that is counted, as in the 2s bands of N, O and F, is left out, so its count can be short.", "Energies are from the valence-band top, and states are counted down to −12 eV, or −17 for K 3p and Tl 6s. A shell may have gaps between its marks, so its centre is a mean and needn't be a level. Weight in a distant band can pull a mark far out, and the centre too.", "The shares of the highest filled and the lowest empty state are means over any states that are degenerate with them. Those within 0.3 eV can differ, since a flatter band nearby can outweigh that state.", "The rest of the states lies in shells that aren't named, such as most elements' outer s, or in no orbital, as between the atoms. Most metals' empty p shells aren't projected on, so their neighbours' counts and shares take in part of that weight.", "These states are calculated without spin–orbit coupling, which would split Tl 6p.", "The remaining notes are on the crystal's structure and ground state.", "Without spin–orbit coupling, the gap in r²SCAN of a halide of Tl or Pb is typically about 10% too narrow.", "With spin–orbit coupling a gap in r²SCAN is usually too narrow, so it needn't be nearer the real one than the gap without."], "values": {"filled_shells": {"K 3p": {"electrons_per_atom": 6.0, "centre_eV": -11.17, "lower_mark_eV": -11.4, "upper_mark_eV": -11.0}, "Tl 6s": {"electrons_per_atom": 1.8, "centre_eV": -2.49, "lower_mark_eV": -4.0, "upper_mark_eV": 0.0}, "Tl 6p": {"electrons_per_atom": 0.5, "centre_eV": -2.18, "lower_mark_eV": -6.2, "upper_mark_eV": -2.0}, "F 2p": {"electrons_per_atom": 5.8, "centre_eV": -1.87, "lower_mark_eV": -2.3, "upper_mark_eV": -1.6}}, "shares_within_0.3_eV_of_the_valence_band_top_percent": {"F 2p": 58, "Tl 6s": 37, "the rest": 6}, "shares_within_0.3_eV_of_the_conduction_band_bottom_percent": {"Tl 6p": 60, "F 2p": 7, "Tl 6s": 1, "the rest": 32}, "shares_of_the_highest_filled_state_percent": {"F 2p": 59, "Tl 6s": 38, "the rest": 3}, "shares_of_the_lowest_empty_state_percent": {"Tl 6p": 56, "F 2p": 5, "the rest": 38}}, "structure": {"cell": {"a": 6.57, "b": 11.376, "c": 6.569, "beta": 109.5}, "sites": [["K", "2a", 0, 0, 0], ["K", "4g", 0, 0.3349, 0], ["K", "4h", 0, 0.1669, 0.5], ["Tl", "2d", 0, 0.5, 0.5], ["F", "4i", 0.2431, 0, 0.7545], ["F", "8j", 0.2442, 0.1708, 0.2453]], "relaxed_in": "r²SCAN", "starting_structure": "a calculated one from the Alexandria database"}, "ground_state": {"method": "r²SCAN", "program": "our DFT code", "energy_above_hull_meV_per_atom": 9, "magnetic_order": "none"}, "notes_on_the_results": {"notes": ["The highest energy at which K 3p holds most of the states is −10.95 eV, and the next band begins 1.80 eV above that."]}, "run_times": {"this_property": ["Our DFT code, r²SCAN single point with density of states (12 atoms, 100 k-points, 900-point k-mesh for the density of states): 13 s on 16 vCPUs (AMD EPYC)."]}}